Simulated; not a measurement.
{"formula": "MgCr2Se4", "space_group": "Fd-3m", "property": "electric field gradients and quadrupole couplings", "method": {"name": "r²SCAN", "program": "dft", "known_error": "In our tests on 74 crystals, none a known magnet or with a U, 83 quadrupole couplings lay typically 10% from the measured ones, but small ones can be far off, and in four salts with nearly degenerate d orbitals Fe's Mössbauer splittings were mostly 1.6 to 3 times too large."}, "notes": ["The gradients are for atoms at rest. Vzz is the tensor's principal value of largest size. A coupling is the size of eQVzz/h, for the isotope's tabulated quadrupole moment Q (Stone, IAEA, INDC(NDS)-0833, 2021).", "The gradients are those of the magnetic state, whose order, uneven filling of the orbitals or slight distortion can give a site a gradient or an asymmetry that the structure's symmetry forbids. Where it makes a site's atoms differ, the largest is given. An NQR line leaves out the hyperfine field of that order, which would split it.", "The remaining notes are on the crystal's structure and ground state.", "r²SCAN can choose the wrong magnetic order, or give one to a crystal that really has none."], "caution": "The crystal's structure or ground state is in some doubt; see the notes after the results.", "structure": {"origin_choice": 2, "cell": {"a": 10.717}, "sites": [["Mg", "8a", 0.125, 0.125, 0.125], ["Cr", "16d", 0.5, 0.5, 0.5], ["Se", "32e", 0.2623, 0.2623, 0.2623]], "relaxed_in": "r²SCAN", "starting_structure": "a calculated one from the Materials Project"}, "values": {"sites": {"Mg": {"Vzz_1e21_V_per_m2": 0.0}, "Cr": {"Vzz_1e21_V_per_m2": -0.95, "asymmetry": 0.0, "Vzz_axis": "along ⟨111⟩", "isotope": "53Cr", "quadrupole_coupling_size_MHz": 3.44, "highest_NQR_line_MHz": 1.72}, "Se": {"Vzz_1e21_V_per_m2": -0.89, "asymmetry": 0.0}}}, "ground_state": {"method": "r²SCAN", "program": "dft", "energy_above_hull_meV_per_atom": 0, "magnetic_order": "ferromagnetic"}, "notes_on_the_results": {"notes": ["Among the atoms of Cr, Vzz lies along 4 different directions.", "By Löwdin's projections, Cr's d orbitals hold 4.68 electrons, and dxy + dx²−y² − (dxz + dyz)/2 − dz² is −0.01, with z along the axis of Vzz. These counts move charge from anions to cations, so they compare only between sites with like neighbours, and to about 0.03 electron. A positive imbalance makes Vzz more positive, but uneven p orbitals, which aren't counted, often outweigh it.", "The remaining notes are on the crystal's structure and ground state.", "Without a U, the gap in r²SCAN of a compound with moments on an open d shell can be several times too narrow."]}, "run_times": {"this_property": ["r²SCAN single point with electric field gradients (14 atoms, 128 k-points, spin-polarised): 43 s on 4 vCPUs (AMD EPYC).", "r²SCAN single point (14 atoms, 128 k-points, spin-polarised): 40 s on 4 vCPUs (AMD EPYC).", "Together these used 5.5 vCPU-minutes."]}}